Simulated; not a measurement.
{"formula": "PtGeSe", "space_group": "Pca2_1", "property": "point defect", "of": {"defect": "Ge vacancy"}, "method": {"name": "HSE06 supercell at one k-point, with the atoms held where r²SCAN left them after a search in PBEsol, and corrected for its size", "program": "VASP 6.6.1, with our DFT code for the band gap and the permittivities, our DFT code for the step to the valence-band top, and pydefect 0.10.1 for the correction", "known_error": "This sort of defect wasn't checked systematically, but donors' levels deeper than 0.1 eV were 0.3 eV from measured ones on average, and anion vacancies' 0.5 eV. Any check of this hybrid's levels against measurement, here or in the notes, used r²SCAN's step from the supercell's highest filled level to the valence-band top. None was repeated with the hybrid's own step, which is used here. That step is calculated in our DFT code, and is taken to be the same in VASP."}, "notes": ["Charges from +2 to −4 were calculated, in a supercell of 48 atoms whose images lie 10.5 Å apart. There, at one mean-value k-point, away from Γ, VASP relaxed 24 defect structures with PBEsol, and then, with r²SCAN, the best at each charge that the defect held. A relaxation stops, often at its first step in the second functional, once it is predicted to gain under 4 meV more in the first or 8 meV in the second, and that gain is counted. One that runs out of steps may have up to 50 meV left. The size correction (after Kumagai and Oba) uses a static permittivity of 23 to 26 by axis.", "This method has missed carriers that trap themselves on low-spin Co in its oxides, so it may miss one on Pt here, and a level near a band edge may in truth be deeper."], "caution": "Some of these results are doubtful; see the notes after them.", "values": {"host_band_gap_eV": 0.85, "stable_charges": [2, 1, 0], "transition_levels": [{"charges": "+2/+1", "above_valence_band_eV": null, "below_conduction_band_eV": null}, {"charges": "+1/0", "above_valence_band_eV": null, "below_conduction_band_eV": null}]}, "structure": {"cell": {"a": 6.054, "b": 6.111, "c": 6.025}, "sites": [["Pt", "4a", -0.0095, 0.2605, 0], ["Ge", "4a", 0.1177, 0.6253, 0.1212], ["Se", "4a", 0.1166, 0.1368, 0.3886]], "relaxed_in": "r²SCAN", "starting_structure": "a measured one from the Crystallography Open Database"}, "ground_state": {"method": "r²SCAN", "program": "our DFT code", "energy_above_hull_meV_per_atom": 0, "magnetic_order": "none"}, "notes_on_the_results": {"notes": ["VASP then ran HSE06 on three of the defect's structures and on the perfect cell, with the atoms held. Those are the states that were stable in r²SCAN or might become so, and the hybrid hasn't tested any other charge. The valence-band top is the perfect cell's highest level, moved by HSE06's own step from its k-point to the true top, and the gap of 0.9 eV is HSE06's by our DFT code. These values leave out spin–orbit coupling, which hardly changes the ground state's gap. The step from the perfect cell's highest filled level to the valence-band top is 0.39 eV, by two HSE06 runs in our DFT code on r²SCAN's structures: the perfect supercell at its one k-point, and the crystal's own cell on a k-mesh. Having only one k-point shifts that level, usually downwards through the exact exchange, and counting the step from it cancels that error.", "A carrier is widely spread in the hybrid. In so small a cell its exchange with itself and the size correction then make its level too deep, so that isn't settled.", "As the Fermi level rises through the gap, the defect's charge goes from +2 to +1, then 0. (+2/+1) isn't settled, and came out 0.62 eV above the valence-band top and 0.23 eV below the conduction-band bottom. (+1/0) isn't settled, and came out 0.78 eV above the valence-band top and 0.07 eV below the conduction-band bottom. No negative state was found to be stable in the gap.", "Counting from the valence-band top, the study from r²SCAN's energies, in the same gap, has (+2/+1) at 0.69 eV; (+1/0) at 0.85 eV.", "At a charge of 0, one Se atom nearby moves 2.2 Å, into the empty site, and then has 3 Pt at 2.53 Å. At a charge of +1, with one unpaired electron and 41% of the atoms' spin on three Pt and one Ge, one Se atom nearby moves 2.2 Å, into the empty site, and then has 3 Pt at 2.54 Å. At a charge of +2, one Se atom nearby moves 2.2 Å, into the empty site, and then has 3 Pt at 2.53 to 2.55 Å.", "At a charge of +1 and 0 a carrier has a wide orbital, which in so small a cell gains up to 0.15 eV too much by exchange with itself, so it may be bound that much less.", "At a charge of 0, +1 and +2 it has in effect become Se on Ge's site beside a vacancy of Se. No barrier to that change was calculated, so a plain vacancy may persist, with other levels. Only the nearest neighbours are listed, so longer bonds may be left out.", "The remaining notes are on the crystal's structure and ground state.", "At its size, the gap in r²SCAN is typically 20 to 40% too narrow, by our tests, and can be under half the real one."]}, "run_times": {"this_property": ["Our DFT code, HSE06 single point with band energies (12 atoms, 5×5×5 k-mesh, bands at 6 k-points): 4.4 min on 16 vCPUs (AMD EPYC).", "Our DFT code, HSE06 single point (12 atoms, 5×5×5 k-mesh): 2.8 min on 16 vCPUs (AMD EPYC).", "Our DFT code, r²SCAN single point with band energies (12 atoms, 5×5×5 k-mesh, bands at 4 k-points): 18 s on 4 vCPUs (AMD EPYC).", "Our DFT code, r²SCAN DFPT Γ-point phonons, permittivity and Born charges with their ground state (12 atoms, 96 k-points, 8×8×8 k-mesh for the density and further k-points of its own for the field's response): 3.2 min on 16 vCPUs (AMD EPYC).", "pydefect, finite-size charge corrections, 27 runs: 1 to 3 s each on 4 vCPUs (AMD EPYC), summing to 59 s.", "Our DFT code, HSE06 single point of the perfect supercell for the step to the valence-band top (48 atoms, 1 k-point): 28 s on 16 vCPUs (Intel Xeon).", "Our DFT code, HSE06 single point with band edges for the step to the valence-band top (12 atoms, 64 k-points): 49 s on 16 vCPUs (Intel Xeon).", "Its runs, timed or not, include those on the perfect crystal, and the semilocal search for the defect's structures."]}}